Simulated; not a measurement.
{"formula": "HfZr2NiPd3As4", "space_group": "Pm", "property": "relaxed structure and formation energy", "method": {"name": "r²SCAN", "program": "dft", "known_error": "On compounds other than oxides and halides in our tests, it missed measured formation enthalpies by 0.06 eV per atom and volumes by 1.6% on average. Its competing phases and elements may have used any of our builds. Put on one zero, their energies agreed within 0.13 meV per atom in nine of ten, but about one magnetic run in fifty ended in another state."}, "notes": ["A learned potential took the relaxation's first steps, and DFT finished it. No distortion of lower symmetry was looked for, except any that an order of spins or orbitals brings, so the crystal may be unstable against one.", "The values with spin–orbit coupling rest on a further run, with no atom moved. All the others leave it out.", "The hull is built from a list of measured and predicted phases of these elements, in the same method. Most of those were relaxed by a learned potential and then loosely by DFT, which in a few left the potential's cell as it was.", "In our tests the cohesive energies of 22 transition metals missed by 0.4 eV per atom on average, and a compound carries its elements' errors in proportion.", "The states at the Fermi level are averaged over about 0.1 eV.", "A label such as Zr1 counts that element's sites, in the structure's order.", "The formation energy is relative to hcp Hf, ω-Zr (lower in r²SCAN than its usual form), ferromagnetic fcc Ni, fcc Pd (ferromagnetic in r²SCAN, unlike the real metal; the moments lower that metal by about 10 meV per Pd atom) and black As (not its usual form).", "Our list of phases has no other structure of this formula, so none was compared."], "values": {"formation_energy_eV_per_atom": -0.88, "energy_above_hull_meV_per_atom": 19, "cohesive_energy_eV_per_atom": 5.08, "band_gap_eV": 0.0, "states_at_fermi_level_per_eV_per_atom": 0.1, "unenhanced_sommerfeld_coefficient_mJ_per_K2_per_mol_of_atoms": 0.24, "density_g_per_cm3": 8.86, "volume_Å3_per_atom": 17.69, "magnetic_order": "none", "formation_energy_with_spin_orbit_eV_per_atom": -0.877, "band_gap_with_spin_orbit_eV": 0.0, "states_at_fermi_level_with_spin_orbit_per_eV_per_atom": 0.1, "dimensions_of_bonding": 3, "is_polar": true, "nearest_neighbours_Å": {"Ni–As": 2.42, "Pd–As": 2.49, "Zr–As": 2.61, "Hf–As": 2.72}, "neighbours": {"Hf": "5 As (2 at 2.72, 1 at 2.79 and 2 at 2.82 Å), 4 Pd (1 at 2.86, 2 at 2.99 and 1 at 3.23 Å), 2 Ni at 2.94 Å and 4 Zr (1 at 3.41, 1 at 3.47 and 2 at 3.51 Å) [1 more As at 3.76 Å]", "Zr1": "5 As (1 at 2.61, 2 at 2.73 and 2 at 2.79 Å), 4 Pd (1 at 3.02, 2 at 3.04 and 1 at 3.23 Å), 2 Ni at 3.10 Å and 2 Hf at 3.41 and 3.47 Å", "Zr2": "5 As (2 at 2.76, 1 at 2.84 and 2 at 2.88 Å), 1 Ni at 2.87 Å, 5 Pd (2 at 2.92, 2 at 2.99 and 1 at 3.17 Å) and 2 Hf at 3.51 Å [1 more As at 3.75 Å]", "Ni": "4 As (1 at 2.42, 2 at 2.50 and 1 at 2.55 Å), 2 Pd at 2.73 Å, 3 Zr (1 at 2.87 and 2 at 3.10 Å) and 2 Hf at 2.94 Å [NiAs₄ tetrahedron, angles 99 to 116°]", "Pd1": "4 As (2 at 2.50, 1 at 2.51 and 1 at 2.59 Å), 2 Ni at 2.73 Å, 1 Hf at 2.86 Å and 3 Zr (2 at 2.92 and 1 at 3.23 Å) [PdAs₄ tetrahedron, angles 100 to 114°]", "Pd2": "4 As (1 at 2.50, 2 at 2.59 and 1 at 2.67 Å), 2 Pd at 2.93 Å, 3 Zr (2 at 2.99 and 1 at 3.02 Å) and 1 Hf at 3.23 Å [PdAs₄ tetrahedron, angles 93 to 122°]", "Pd3": "4 As (2 at 2.49, 1 at 2.55 and 1 at 2.75 Å), 2 Pd at 2.93 Å, 2 Hf at 2.99 Å and 3 Zr (2 at 3.04 and 1 at 3.17 Å) [PdAs₄ tetrahedron, uneven bonds, angles 91 to 119°]", "As1": "4 Pd (2 at 2.49, 1 at 2.51 and 1 at 2.67 Å), 2 Zr at 2.76 Å and 1 Hf at 2.79 Å", "As2": "2 Ni at 2.50 Å, 2 Pd at 2.50 and 2.59 Å and 3 Zr (1 at 2.61 and 2 at 2.88 Å)", "As3": "3 Pd (2 at 2.50 and 1 at 2.55 Å), 1 Ni at 2.55 Å, 2 Zr at 2.73 Å and 2 Hf at 2.82 Å", "As4": "1 Ni at 2.42 Å, 3 Pd (2 at 2.59 and 1 at 2.75 Å), 2 Hf at 2.72 Å and 3 Zr (2 at 2.79 and 1 at 2.84 Å)"}, "shortest_distances_of_other_pairs_Å": {"Hf–Hf": 3.89, "Zr–Zr": 3.89, "Ni–Ni": 3.89}, "lowest_mixture_of_other_formulas": [{"formula": "Zr3Pd4As4", "space_group": "Pm", "share_of_atoms": 0.397, "formation_energy_eV_per_atom": -0.934, "structure_is_from": "OQMD"}, {"formula": "Hf3Pd4As4", "space_group": "Pm", "share_of_atoms": 0.318, "formation_energy_eV_per_atom": -0.847, "structure_is_from": "OQMD"}, {"formula": "Zr2Ni3As3", "space_group": "Pnma", "share_of_atoms": 0.242, "formation_energy_eV_per_atom": -0.861, "structure_is_from": "OQMD"}, {"formula": "ZrAs", "space_group": "P6_3/mmc", "share_of_atoms": 0.026, "formation_energy_eV_per_atom": -1.332, "structure_is_from": "the Materials Project"}, {"formula": "HfPd3", "space_group": "P6_3/mmc", "share_of_atoms": 0.017, "formation_energy_eV_per_atom": -0.881, "structure_is_from": "the Materials Project"}], "energy_above_that_mixture_meV_per_atom": 19}, "structure": {"cell": {"a": 6.589, "b": 3.893, "c": 7.588, "beta": 90.34}, "sites": [["Hf", "1a", 0, 0, 0], ["Zr", "1a", 0.4948, 0, 0.8701], ["Zr", "1b", 0.9251, 0.5, 0.3791], ["Ni", "1b", 0.8318, 0.5, 0.7486], ["Pd", "1a", 0.0872, 0, 0.6306], ["Pd", "1a", 0.6108, 0, 0.2558], ["Pd", "1b", 0.3108, 0.5, 0.132], ["As", "1a", 0.2128, 0, 0.3185], ["As", "1a", 0.6992, 0, 0.5769], ["As", "1b", 0.2132, 0.5, 0.8067], ["As", "1b", 0.7172, 0.5, 0.0504]], "relaxed_in": "r²SCAN", "before_relaxation": {"source": "a calculated one from the Open Quantum Materials Database", "space_group": "Pm", "cell": {"a": 6.606, "b": 3.917, "c": 7.655, "beta": 90.18}, "sites": [["Hf", "1a", 0, 0, 0], ["Zr", "1a", 0.4949, 0, 0.8706], ["Zr", "1b", 0.9243, 0.5, 0.3773], ["Ni", "1b", 0.8288, 0.5, 0.7484], ["Pd", "1a", 0.0863, 0, 0.6303], ["Pd", "1a", 0.6092, 0, 0.2551], ["Pd", "1b", 0.3096, 0.5, 0.1314], ["As", "1a", 0.2128, 0, 0.3186], ["As", "1a", 0.6963, 0, 0.5752], ["As", "1b", 0.2131, 0.5, 0.8057], ["As", "1b", 0.7165, 0.5, 0.0509]]}}, "notes_on_the_results": {"notes": ["Through its 5 As, Hf shares edges with 2 Hf, 4 Zr, 2 Ni and 4 Pd, and corners with 4 Zr and 8 Pd. Through its 5 As, Zr1 shares edges with 2 Hf, 2 Zr, 2 Ni and 4 Pd, and corners with 4 Hf, 4 Zr (Zr–As–Zr 133 to 136°), 2 Ni and 6 Pd. Through its 5 As, Zr2 shares edges with 2 Hf, 2 Zr, 1 Ni and 5 Pd, and corners with 4 Zr (Zr–As–Zr 133 to 136°), 3 Ni and 5 Pd. Through its 4 As, Ni shares edges with 2 Hf, 3 Zr and 2 Pd, and corners with 5 Zr, 2 Ni (Ni–As–Ni 102°) and 6 Pd. Through its 4 As, Pd1 shares edges with 1 Hf, 3 Zr and 2 Ni, and corners with 3 Hf, 3 Zr and 8 Pd (Pd–As–Pd 102 to 129°). Through its 4 As, Pd2 shares edges with 1 Hf, 3 Zr and 2 Pd, and corners with 3 Hf, 5 Zr, 4 Ni and 4 Pd (Pd–As–Pd 97 to 120°). Through its 4 As, Pd3 shares edges with 2 Hf, 3 Zr and 2 Pd, and corners with 2 Hf, 3 Zr, 2 Ni and 6 Pd (Pd–As–Pd 103 to 129°).", "No lower state came from starting with parallel or opposed spins.", "It has no gap, as the valence and conduction bands overlap, by at least 0.36 eV.", "With spin–orbit coupling it has no gap, as the valence and conduction bands overlap by at least 0.34 eV. Without it there is none, as they overlap by at least 0.36 eV. The two overlaps come from different k-points, so a change in them needn't all be the coupling's."]}, "run_times": {"relaxation_and_ground_state": ["The learned potential PET-OMat, first guess at the structure, which DFT may not use (11 atoms): 11 s on 4 vCPUs (AMD EPYC).", "r²SCAN single point, 5 runs (11 atoms): from 38 s (192 k-points, light settings) to 54 s (54 k-points, spin-polarised) on 4 vCPUs (Intel Xeon), summing to 3.8 min.", "r²SCAN single point, 8 runs: from 19 s (11 atoms, 168 k-points, spin-polarised, light settings) to 98 s (22 atoms, 96 k-points, spin-polarised, light settings) on 16 vCPUs (Intel Xeon), summing to 6.0 min.", "r²SCAN relaxation (11 atoms, 192 k-points, 6 steps): 19 s on 16 vCPUs (Intel Xeon).", "r²SCAN single point with band energies, 3 runs (11 atoms, 216 k-points): from 12 s (bands at 35 k-points) to 2.0 min (bands at 1,081 k-points) on 16 vCPUs (Intel Xeon), summing to 2.9 min.", "r²SCAN single point with band energies (11 atoms, 216 k-points, bands at 10 k-points): 72 s on 4 vCPUs (Intel Xeon).", "r²SCAN single point with density of states (11 atoms, 96 k-points, 768-point k-mesh for the density of states): 23 s on 16 vCPUs (Intel Xeon).", "r²SCAN+SOC single point with density of states (11 atoms, 96 k-points, 768-point k-mesh for the density of states): 3.1 min on 16 vCPUs (Intel Xeon).", "r²SCAN+SOC single point with band energies (11 atoms, 96 k-points, bands at 14 k-points): 52 s on 16 vCPUs (Intel Xeon).", "Together these used 4.0 vCPU-hours."]}}